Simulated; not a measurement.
{"formula": "Ca2ZnGa7", "space_group": "P-4m2", "property": "optical response and colour of a metal", "method": {"name": "r²SCAN", "program": "dft", "known_error": "In our tests on 21 metals, its reflectance near 633 nm missed the measured one by 4 percentage points in the median, but by 19 to 28 in copper, TiN and AuAl₂, and in an earlier test by 38 in VN."}, "notes": ["The spectrum is that of independent particles, without local fields or spin–orbit coupling. The free electrons' damping isn't calculated, but taken as 0.1 eV. The transitions between bands are smeared by 0.1 eV, and their lifetimes, which would smooth peaks and dips, are left out.", "A reflectance is a flat surface's at normal incidence, and the colour is that of its mirror reflection in daylight. They and ε are means over polarisations. The film is free-standing and has that mean ε, and the sunlight is AM1.5G. The sphere is far smaller than the wavelength, and a value for a range is a mean over photon energy. The dip is the lowest clear local minimum from 390 to 750 nm, and its place is only rough.", "The lowest plasmon is taken as the first energy at which ε₁ rises through zero with an ε₂ under 2, or under 5 if that zero is sharp. The strongest peak of energy loss can lie far higher. Over 8 eV ε₁ often grazes zero, so the plasmon can be many eV wide, and another zero could have counted. Its energy hasn't been tested against measurement."], "structure": {"cell": {"a": 4.248, "c": 10.773}, "sites": [["Ca", "2g", 0, 0.5, 0.2471], ["Zn", "1a", 0, 0, 0], ["Ga", "1b", 0.5, 0.5, 0], ["Ga", "1c", 0.5, 0.5, 0.5], ["Ga", "1d", 0, 0, 0.5], ["Ga", "2g", 0, 0.5, 0.6377], ["Ga", "2g", 0, 0.5, 0.8652]], "relaxed_in": "r²SCAN", "starting_structure": "a calculated one from the Alexandria database"}, "values": {"unscreened_plasma_energy_of_free_electrons_eV": 5.13, "least_unscreened_plasma_energy_over_polarisations_eV": 2.59, "polarisation_of_plasmon_and_onset": "across c", "lowest_plasmon_eV": 13.34, "interband_onset_eV": null, "reflectance_percent": {"450 nm": 63, "550 nm": 60, "633 nm": 58, "650 nm": 57}, "permittivity_at_633_nm": {"ε1": 10, "ε2": 33}, "dip_in_reflectance": {"wavelength_nm": 740, "reflectance_percent": 51}, "interband_ε2": {"0.5 eV": 30, "0.75 eV": 19, "1 eV": 14, "1.25 eV": 17, "1.5 eV": 24, "2 eV": 34, "3 eV": 21, "5 eV": 5.7}, "colour_CIELAB": {"L*": 82, "a*": 1, "b*": -2, "C*": 2}, "sunlight_absorbed_by_an_opaque_piece_percent": 39, "daylight_through_a_10_nm_film_percent": 13, "width_of_hyperbolic_range_eV": 0.27, "absorption_of_a_small_sphere_in_water_um2_per_um3": {"400 to 700 nm": 9.3, "700 to 1350 nm": 5.3}, "mean_interband_ε2_from_800_to_2500_nm": 19}, "ground_state": {"method": "r²SCAN", "program": "dft", "energy_above_hull_meV_per_atom": 1, "magnetic_order": "none"}, "notes_on_the_results": {"notes": ["The free electrons' plasma energy is 5.13 eV (6.0 across c and 2.6 along c). The plasmon is given for light polarised across c, where the crystal conducts best. That polarisation's ε₁ first rises through zero at 1.39 eV, but with an ε₂ of 16 that is too damped to count as a plasmon. The lowest zero that is sharp, or has little loss, is the plasmon at 13.34 eV.", "Up to 8 eV, the mean ε₂ of the transitions between bands has a local peak of 35 at 2.0 eV. For light polarised across c, the ε₂ of the transitions between bands is already over 1 at 0.3 eV, the lowest energy that is looked at, so no onset is given. A clear window, in which it stays under 1 just above the plasmon, is looked for only where the plasmon lies under 5 eV.", "At 633 nm, depending on the polarisation, it reflects 57% across c and 62% along c, a contrast of 5 points.", "Between 0.5 and 5 eV, a small sphere of it in water absorbs with its most prominent peak at 1.36 eV, where its cross-section for each volume is 6.8 μm² per μm³ and ε is −1.2 + 15i for the polarisation that absorbs most. By 5 eV that cross-section has risen further, to 70. The sphere's plasmon needs ε₁ near −3.5 and a small ε₂.", "From 0.83 eV to 1.10 eV the crystal is hyperbolic: ε₁ is negative for one polarisation and positive for another, and in both larger in size than ε₂. The loss matters least at 1.00 eV, where ε is −25 + 17i across c and 23 + 16i along c. Its lower end is set by the positive ε₁, and just beyond it ε is 18 + 18i along c. Its upper end is set by the negative ε₁, and just beyond it ε is −15 + 15i across c."]}, "run_times": {"this_property": ["r²SCAN single point with independent-particle optics (10 atoms, 294 k-points, 147-point k-mesh for the optics, 129 bands, k·p interpolation between the k-points): 91 s on 4 vCPUs (AMD EPYC)."]}}